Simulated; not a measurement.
{"formula": "Ga4As3P", "space_group": "P-43m", "property": "point defect", "of": {"defect": "V on Ga's site"}, "method": {"name": "r²SCAN supercell at one k-point, searched from several starting structures in PBEsol, corrected for its size, and set against HSE06's band edges", "program": "VASP 6.6.1, with our DFT code for the band edges and the permittivity, and pydefect 0.10.1 for the correction", "known_error": "Twenty-nine levels of Ti to Cu, nearly all in tetrahedral semiconductors, were 0.2 eV from measured ones on average, but both in gaps of over 3.5 eV were 0.8 too high; formation energies were 0.5 eV off for Schottky and Frenkel pairs, nearly all in halides, and a like calculation of neutral oxygen vacancies was 0.8 eV off."}, "notes": ["Where V has a partly filled d or f shell, its levels are less sure, since r²SCAN misplaces such a shell.", "Only the nearest neighbours are listed, so longer bonds may be left out.", "The remaining notes are on the crystal's structure and ground state.", "The gap in r²SCAN is typically 20 to 30% too narrow, by our tests."], "caution": "Some of these results are doubtful; see the notes after them.", "values": {"host_band_gap_eV": 1.67, "stable_charges": [0, -1], "transition_levels": [{"charges": "0/-1", "above_valence_band_eV": 1.27, "below_conduction_band_eV": 0.4}], "formation_energy_with_fermi_level_at_valence_band_top_eV": {"+2": 2.5, "+1": 1.95, "0": 1.69, "-1": 2.96, "-2": 5.09}, "formation_energy_with_fermi_level_in_mid_gap_eV": 1.69, "growth_for_these_energies": {"favours_the_defect": "most", "chemical_potentials_from_elements_at_0_K_eV": {"V": -1.02, "Ga": -0.24}, "in_equilibrium_with": ["the phases into which the crystal would decompose, in its place", "solid GaAs from the Materials Project", "solid VP from the Materials Project"]}, "unpaired_electrons": {"0": 2, "-1": 3}, "capture_of_a_carrier": {"charge_before": -1, "captures": "hole", "zero_phonon_line_eV": 1.27, "relaxation_energy_eV": 0.16, "mean_phonon_energy_meV": 23, "huang_rhys_factor": 6.8, "classical_barrier_to_nonradiative_capture_eV": 1.99, "emission_peak_if_radiative_eV": 1.11, "emission_width_at_300_K_eV": 0.22}}, "structure": {"cell": {"a": 5.611}, "sites": [["Ga", "4e", 0.2457, 0.2457, 0.2457], ["As", "3c", 0, 0.5, 0.5], ["P", "1a", 0, 0, 0]], "relaxed_in": "r²SCAN", "starting_structure": "an ordered model of a disordered alloy, made by putting other elements into a structure from the Materials Project or the Crystallography Open Database and relaxing it with the learned potential PET-OMat"}, "ground_state": {"method": "r²SCAN", "program": "our DFT code", "energy_above_hull_meV_per_atom": 5, "magnetic_order": "none"}, "notes_on_the_results": {"notes": ["Charges from +2 to −4 were calculated, in a supercell of 48 atoms whose images lie 9.7 Å apart. There, at one mean-value k-point, away from Γ, VASP relaxed 36 defect structures with PBEsol, and then, with r²SCAN, the best at each charge that the defect held. A relaxation stops, often at its first step in the second functional, once it is predicted to gain under 4 meV more in the first or 8 meV in the second, and that gain is counted. One that runs out of steps may have up to 50 meV left. The size correction (after Kumagai and Oba) uses a static permittivity of 12.9.", "Aligned by the mean electrostatic potential, HSE06's valence-band top lies 0.18 eV below r²SCAN's, and its conduction-band bottom 0.23 eV above r²SCAN's, whose gap is 1.26 eV with the supercell's settings. Unless it is said below, a deep level stays put while those edges move, so its depth changes by that edge's shift.", "No positive state was found to be stable in the gap (though the crossing (+1/0) lies only 0.26 eV inside the valence band).", "At a charge of 0, with two unpaired electrons and 87% of the atoms' spin on one V, it has 1 P at 2.40 Å and 3 As at 2.47 Å, where Ga had 1 P at 2.39 Å and 3 As at 2.44 Å. At a charge of −1, with three unpaired electrons and 87% of the atoms' spin on one V, it has 1 P at 2.40 Å and 3 As at 2.50 Å, where Ga had 1 P at 2.39 Å and 3 As at 2.44 Å.", "These energies put the crystal 5 meV per atom above its competing phases of other formulas, which is within the functional's error, so it is taken as level with them, which narrows the chemical potentials' range or fixes them.", "At a charge of −1 the defect can capture a hole from the valence-band top, which frees 1.27 eV. The atoms then move, by 2.4 amu^½ Å in mass-weighted distance, and give 0.16 eV to phonons, so the emission peaks at 1.11 eV. Of that relaxation, 0.03 eV is the correction for the cell's size, mostly for the ions' polarisation beyond it. The motion and its forces are only those within the cell. By the forces that set off that motion, the phonons' mean energy is 23 meV, and so the Huang–Rhys factor is 6.8. That makes the band 0.14 eV wide at half its height in the cold, and 0.22 eV at 300 K. The two states' parabolas cross 2.0 eV up, which is the classical barrier to capture without light. Any error in HSE06's gap passes into these energies. Stiff modes rule the phonons' mean energy, so the Huang–Rhys factor is a lower bound. This isn't the light of a transition within V's own d or f shells, which wasn't calculated. In our tests in GaN, this method's emission peaks were 0.15 to 0.9 eV too low.", "With the Fermi level at the valence-band top, the formation energy is 7.60 eV at a charge of −3 and 11.60 eV at −4. By these runs those charges are never stable, and in a larger cell the defect may not keep them."]}, "run_times": {"this_property": ["Our DFT code, r²SCAN single point (8 atoms, 54 k-points): 6 s on 4 vCPUs (AMD EPYC).", "Our DFT code, HSE06 single point with band energies (8 atoms, 5×5×5 k-mesh, bands at 2 k-points): 35 s on 16 vCPUs (AMD EPYC).", "Our DFT code, r²SCAN single point with band energies (8 atoms, 5×5×5 k-mesh, bands at 4 k-points): 7 s on 4 vCPUs (AMD EPYC).", "Our DFT code, r²SCAN DFPT Γ-point phonons, permittivity and Born charges with their ground state (8 atoms, 128 k-points, 432-point k-mesh for the density and further k-points of its own for the field's response): 66 s on 16 vCPUs (AMD EPYC).", "pydefect, finite-size charge corrections, 36 runs: 2 to 3 s each on 4 vCPUs, summing to 75 s.", "Its runs, timed or not, include those on the perfect crystal, and any on an element, but not those behind its hull of competing phases."]}}